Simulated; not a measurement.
{"formula": "Sc4Mn2Cu3C3", "space_group": "C2/c", "property": "plasma frequency and Fermi velocity", "method": {"name": "r²SCAN", "program": "The DFT code and BoltzTraP2 26.3.1", "known_error": "In our tests on 28 metals, its plasma frequencies missed the measured ones by 13% in the median and were mostly too high, most of all in the magnets Fe and FeSn, at 1.7 and 2.6 times the measured."}, "notes": ["BoltzTraP2 interpolated the bands from 494 irreducible k-points. The sums over the Fermi surface are at 300 K, without spin–orbit coupling. The plasma frequency is Drude's, unscreened. All electrons are taken to have one mean free path λ, which isn't calculated. Correlations that make electrons heavier are left out.", "These are the figures of the magnetic order that is given, and can change much with that order.", "The remaining notes are on the crystal's structure and ground state.", "r²SCAN can give a metal moments that are too large, or that the real one lacks, and can choose the wrong order."], "values": {"plasma_frequency_eV": 1.84, "rms_fermi_velocity_1e5_m_per_s": 2.24, "resistivity_times_mean_free_path_1e-16_ohm_m2": 36.7, "lowest_plasma_frequency_eV": 1.65, "highest_plasma_frequency_eV": 2.07, "resistivity_times_mean_free_path_along_best_axis_1e-16_ohm_m2": 32.7, "resistivity_times_mean_free_path_along_worst_axis_1e-16_ohm_m2": 39.8}, "structure": {"cell": {"a": 9.542, "b": 5.516, "c": 13.211, "beta": 104.72}, "sites": [["Sc", "8f", 0.1193, 0.0737, 0.1017], ["Sc", "8f", 0.2094, 0.088, 0.3983], ["Mn", "8f", 0.0646, 0.4112, 0.9308], ["Cu", "4e", 0, 0.8344, 0.25], ["Cu", "8f", 0.1261, 0.4575, 0.2482], ["C", "4c", 0.25, 0.25, 0], ["C", "8f", 0.0793, 0.2615, 0.4998]], "relaxed_in": "r²SCAN", "starting_structure": "a calculated one from the Open Quantum Materials Database"}, "ground_state": {"method": "r²SCAN", "program": "dft", "energy_above_hull_meV_per_atom": 125, "magnetic_order": "antiferromagnetic"}, "notes_on_the_results": {"notes": ["The plasma frequency is 2.07 eV at 4° from a, 1.78 along b and 1.65 at 4° from the normal to the ab plane, with a root mean square of 1.84. On their own k-mesh, these sums have 0.36 states per eV and atom at the Fermi level.", "The resistivity times λ is 32.7 × 10⁻¹⁶ Ω m² at 7° from a, 38.3 at 7° from the normal to the ab plane and 39.8 along b, with a harmonic mean of 36.7."]}, "run_times": {"this_property": ["r²SCAN single point with band energies, 6 runs (24 atoms, 300 k-points, spin-polarised): from 69 s (bands at 70 k-points) to 3.6 min (bands at 320 k-points) on 16 vCPUs (AMD EPYC), summing to 13 min.", "BoltzTraP2, band interpolation and Boltzmann transport, 3 runs (24 atoms, 20 bands): from 4 s (70 irreducible k-points) to 5 s (494 irreducible k-points) on 4 vCPUs (AMD EPYC), summing to 13 s.", "Together these used 3.6 vCPU-hours."]}}